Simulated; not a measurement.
{"formula": "Pd4SnTe5", "space_group": "C2/m", "property": "orbital make-up of the electronic states", "method": {"name": "r²SCAN+rVV10, with Löwdin's projections of the states", "program": "our DFT code", "known_error": "In our tests on 61 crystals, our DFT code and VASP agreed within 0.05 eV on a centre and 1 point on a share nine times in ten, but another choice of orbitals often changes a share by 10 to 60% of itself, and typically moves a centre by 0.1 eV, or by 0.3 for an early metal's d and 0.7 for a metal's p."}, "notes": ["Our DFT code projects the states on free atoms' orbitals, made orthogonal by Löwdin's method, and our own script averages over energy, so counts and shares are approximate.", "A shell's centre is the mean energy of the middle 80% of its filled states, over all its element's atoms, and its marks are the means around their 10% and 90% points. Its count includes its share of the bonds, so a formally empty shell has one too.", "Energies are from the Fermi level, and states are counted down to −12 eV, or −17 for Sn 5s, Sn 5p, Te 5s and Te 5p. A shell may have gaps between its marks, so its centre is a mean and needn't be a level. Weight in a distant band can pull a mark far out, and the centre too.", "Densities of states are of both spins, and are converged to about 5%, except beside narrow peaks and in dips. Those at the Fermi level are averaged over about 0.1 eV, so beside a steep edge they take in its tail.", "The rest of the states lies in shells that aren't named, such as most elements' outer s, or in no orbital, as between the atoms. Most metals' empty p shells aren't projected on, so their neighbours' counts and shares take in part of that weight.", "These states are calculated without spin–orbit coupling, which would split Sn 5p and Te 5p."], "structure": {"cell": {"a": 17.206, "b": 3.996, "c": 7.462, "beta": 103.93}, "sites": [["Pd", "4i", 0.1642, 0, 0.0961], ["Pd", "4i", 0.4957, 0, 0.753], ["Sn", "2a", 0, 0, 0], ["Te", "2c", 0, 0, 0.5], ["Te", "4i", 0.3364, 0, 0.6703], ["Te", "4i", 0.3433, 0, 0.1436]], "relaxed_in": "r²SCAN+rVV10", "starting_structure": "a calculated one from the Alexandria database"}, "values": {"filled_shells": {"Pd 4d": {"electrons_per_atom": 9.2, "centre_eV": -3.4, "lower_mark_eV": -4.9, "upper_mark_eV": -1.7}, "Sn 5s": {"electrons_per_atom": 1.6, "centre_eV": -7.5, "lower_mark_eV": -8.5, "upper_mark_eV": -1.4}, "Sn 5p": {"electrons_per_atom": 2.3, "centre_eV": -3.63, "lower_mark_eV": null, "upper_mark_eV": -0.9}, "Te 5s": {"electrons_per_atom": 1.8, "centre_eV": -11.32, "lower_mark_eV": -12.2, "upper_mark_eV": -6.6}, "Te 5p": {"electrons_per_atom": 4.1, "centre_eV": -2.89, "lower_mark_eV": -5.2, "upper_mark_eV": -0.6}}, "states_at_the_fermi_level_per_eV_per_atom": 0.44, "mean_states_per_eV_per_atom_in_ranges_from_the_fermi_level": {"−1.5 to 0 eV": 0.67, "−0.3 to 0 eV": 0.49, "0 to 0.3 eV": 0.42, "0 to 1.5 eV": 0.41}, "shares_at_the_fermi_level_percent": {"Te 5p": 62, "Pd 4d": 21, "Sn 5p": 6, "Sn 5s": 4, "Te 5s": 2, "the rest": 5}, "states_at_the_fermi_level_per_eV_per_atom_of_its_element": {"Pd 4d": 0.24, "Sn 5s": 0.18, "Sn 5p": 0.25, "Te 5s": 0.013, "Te 5p": 0.55}}, "ground_state": {"method": "r²SCAN+rVV10", "program": "our DFT code", "energy_above_hull_meV_per_atom": 100, "magnetic_order": "none"}, "notes_on_the_results": {"notes": ["Part of Sn 5p lies far down, among the s bands, which pull its lower mark down to −6.7 eV, so that isn't given as a value.", "Within 1.5 eV of the Fermi level the density of states, per eV and atom and averaged over about 0.1 eV, is highest (0.85) at the lower end of that range. Within 1.5 eV of the Fermi level it is lowest (0.29) at +0.80 eV."]}, "run_times": {"this_property": ["Our DFT code, r²SCAN+rVV10 single point with density of states (10 atoms, 405 k-points, 2,601-point k-mesh for the density of states): 2.5 min on 16 vCPUs (Intel Xeon)."]}}